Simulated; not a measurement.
{"formula": "NaBeMnSe3", "space_group": "Cmcm", "property": "band gap", "method": {"name": "HSE06, without phonons or spin–orbit coupling", "program": "dft", "known_error": "In our tests HSE06 left no gap in two magnets that are measured to have one of about 1 eV or more."}, "notes": ["The calculation keeps the crystal's symmetry, so it could miss a gap that needs orbitals or charges to order, or atoms to pair.", "The remaining notes are on the crystal's structure and ground state.", "Without a U, r²SCAN can turn an insulating sulfide or selenide with moments into a metal, as r²SCAN did GaV₄S₈ in our tests, though most such metals had no gap in HSE06 either.", "r²SCAN can give a metal moments that are too large, or that the real one lacks, and can choose the wrong order."], "structure": {"cell": {"a": 3.651, "b": 13.359, "c": 10.258}, "sites": [["Na", "4c", 0, 0.251, 0.25], ["Be", "4c", 0, 0.5268, 0.25], ["Mn", "4a", 0, 0, 0], ["Se", "4c", 0, 0.9275, 0.25], ["Se", "8f", 0, 0.3789, 0.57]], "relaxed_in": "r²SCAN", "starting_structure": "a calculated one from the Open Quantum Materials Database"}, "values": {"band_gap_eV": 0.0}, "ground_state": {"method": "r²SCAN", "program": "dft", "energy_above_hull_meV_per_atom": 33, "band_gap_eV": 0.0, "magnetic_order": "antiferromagnetic"}, "notes_on_the_results": {"notes": ["The valence and conduction bands overlap, by at least 0.41 eV."]}, "run_times": {"this_property": ["HSE06 single point with band energies, 2 runs (24 atoms, 32 k-points, bands at 6 k-points, spin-polarised): 2.2 min each on 32 vCPUs (Intel Xeon).", "PBEsol+U single point, 2 runs (24 atoms, 6 k-points, spin-polarised): 15 to 21 s each on 4 vCPUs (Intel Xeon).", "PBEsol+U search for the lowest filling of the orbitals (24 atoms, 6 k-points, spin-polarised, light settings): 54 s on 4 vCPUs (Intel Xeon).", "Together these used 2.4 vCPU-hours."]}}